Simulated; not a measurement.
{"formula": "C18H20N2", "space_group": "P2_1/c", "property": "spin–orbit splittings at the band edges", "method": {"name": "r²SCAN with spin–orbit coupling", "program": "dft", "known_error": "In our tests on 11 semiconductors with no atom heavier than tellurium, r²SCAN's split-off energies were typically 5% under the measured ones (in Carrier and Wei, arXiv:cond-mat/0403409), while its gaps are usually too narrow, and its spin splittings have had only one test against measurement (Sakano et al., arXiv:1205.3005)."}, "notes": ["The bands, and so the gap, were made self-consistent with spin–orbit coupling, with no atom moved.", "The crystal has an inversion, which with time reversal keeps every level twofold, so no band's spins are split.", "Coordinates of k are in the reciprocal axes of the conventional cell.", "The remaining notes are on the crystal's structure and ground state.", "In a crystal of molecules, the gap in r²SCAN+rVV10 was typically 35 to 45% narrower than by G₀W₀ in our tests."], "values": {"r²SCAN_gap_without_the_coupling_eV": 3.41, "r²SCAN_gap_with_the_coupling_eV": 3.41, "valence_top_at": "near k = (0.17, 0, −0.17)", "conduction_bottom_at": "near k = (0.46, 0, −0.25)", "valence_spin_splitting_meV": 0, "valence_spin_splitting_coefficient_α_eV_Å": 0, "conduction_spin_splitting_meV": 0, "conduction_spin_splitting_coefficient_α_eV_Å": 0}, "structure": {"cell": {"a": 5.337, "b": 13.96, "c": 9.527, "beta": 105.42}, "sites": [["C", "4e", 0.0043, 0.1133, 0.1165], ["C", "4e", 0.0771, 0.0399, 0.2334], ["C", "4e", 0.1175, 0.0378, 0.7664], ["C", "4e", 0.1127, 0.2448, 0.4981], ["C", "4e", 0.1363, 0.7436, 0.0967], ["C", "4e", 0.1816, 0.1847, 0.1038], ["C", "4e", 0.2433, 0.6147, 0.4809], ["C", "4e", 0.3134, 0.6858, 0.5862], ["C", "4e", 0.3781, 0.5185, 0.9456], ["H", "4e", 0.0466, 0.0899, 0.6802], ["H", "4e", 0.1621, 0.0758, 0.8704], ["H", "4e", 0.1909, 0.688, 0.1785], ["H", "4e", 0.2526, 0.191, 0.4869], ["H", "4e", 0.2266, 0.5306, 1.0022], ["H", "4e", 0.3001, 0.0072, 0.7549], ["H", "4e", 0.3741, 0.1829, 0.1783], ["H", "4e", 0.3853, 0.561, 0.4733], ["H", "4e", 0.4184, 0.5891, 0.9053], ["H", "4e", 0.5078, 0.6863, 0.6591], ["N", "4e", 0.2983, 0.0488, 0.3264]], "relaxed_in": "r²SCAN+rVV10", "starting_structure": "a measured one from the Crystallography Open Database"}, "ground_state": {"method": "r²SCAN+rVV10", "program": "dft", "energy_above_hull_meV_per_atom": 158, "magnetic_order": "none"}, "notes_on_the_results": {"notes": ["Without the coupling, neither edge is a threefold level that lies clear of the other bands, so no split-off energy is given.", "The remaining notes are on the crystal's structure and ground state.", "Its volume ends 6% smaller than in the measured structure from which it began. The calculation leaves out thermal and zero-point expansion."]}, "run_times": {"this_property": ["r²SCAN single point, 2 runs (80 atoms): 11 s (56 k-points) and 18 s (16 k-points) on 16 vCPUs.", "r²SCAN single point with band energies, 3 runs (80 atoms, 16 k-points): from 11 s (bands at 28 k-points) to 46 s (bands at 93 k-points) on 16 vCPUs, summing to 71 s.", "r²SCAN+SOC single point with band energies (80 atoms, 16 k-points, with a search for the band edges over many further k-points): 42 s on 16 vCPUs (Intel Xeon).", "Together these used 38 vCPU-minutes."]}}